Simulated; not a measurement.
{"formula": "Si", "space_group": "Fd-3m", "property": "point defect", "of": {"defect": "interstitial Co"}, "method": {"name": "HSE06 supercell at one k-point, with the atoms relaxed from where r²SCAN left them after a search in PBEsol, and corrected for its size, with r²SCAN's changes of energy in a larger supercell of 128 atoms", "program": "VASP 6.6.1, with our DFT code for the band gap and the permittivities, our DFT code for the step to the valence-band top, and pydefect 0.10.1 for the correction", "known_error": "Twelve levels of V to Ni in five semiconductors, none an oxide or halide, lay 0.2 eV too near the valence band on average and up to 0.75; those tests had no larger supercell and no relaxation in the hybrid. This method failed a later check on impurities of many sorts, though it would have passed without the cases in Ge. It missed 11 of 52 measured levels, and we allowed at most a fifth. With each missed one put at a band edge, it was off by 17% of the gap on average, and a guess of mid-gap by 24%. That leaves out 54 more, which it hadn't settled or hadn't been run for. Of the 33 in hosts other than Ge it missed 2, and was off by 9%, against that guess's 24%. Any check of this hybrid's levels against measurement, here or in the notes, used r²SCAN's step from the supercell's highest filled level to the valence-band top. None was repeated with the hybrid's own step, which is used here. That step is calculated in our DFT code, and is taken to be the same in VASP."}, "notes": ["Where Co has a partly filled d or f shell, its levels are less sure, since its starting structures and spins are r²SCAN's, and a hybrid too can misplace such a shell.", "Only the nearest neighbours are listed, so longer bonds may be left out."], "values": {"host_band_gap_eV": 1.15, "stable_charges": [1, 0], "transition_levels": [{"charges": "+1/0", "above_valence_band_eV": 1.12, "below_conduction_band_eV": 0.02}]}, "measured": ["Measured on Si (Fd-3m): defect level above the valence band 0.31 eV (for Co, donor, assigned to interstitial Co, site assignment unconfirmed)."], "structure": {"origin_choice": 2, "cell": {"a": 5.444}, "sites": [["Si", "8a", 0.125, 0.125, 0.125]], "relaxed_in": "r²SCAN", "starting_structure": "a measured one from the Crystallography Open Database"}, "ground_state": {"method": "r²SCAN", "program": "our DFT code", "energy_above_hull_meV_per_atom": 0, "magnetic_order": "none"}, "notes_on_the_results": {"notes": ["Charges from +3 to −1 were calculated, in a supercell of 54 atoms whose images lie 11.5 Å apart. There, at one mean-value k-point, away from Γ, VASP relaxed 19 defect structures with PBEsol, and then, with r²SCAN, the best at each charge that the defect held. A relaxation stops, often at its first step in the second functional, once it is predicted to gain under 4 meV more in the first or 8 meV in the second, and that gain is counted. One that runs out of steps may have up to 50 meV left. The size correction (after Kumagai and Oba) uses a static permittivity of 11.7.", "VASP then relaxed the perfect cell and three of the defect's structures in HSE06, on the same lattice. The perfect cell's atoms hardly moved. The valence-band top is the perfect cell's highest level, moved by HSE06's own step from its k-point to the true top, and the gap of 1.1 eV is HSE06's by our DFT code. The step from the perfect cell's highest filled level to the valence-band top is 0.23 eV, by two HSE06 runs in our DFT code on r²SCAN's structures: the perfect supercell at its one k-point, and the crystal's own cell on a k-mesh. Having only one k-point shifts that level, usually downwards through the exact exchange, and counting the step from it cancels that error.", "With r²SCAN, VASP also relaxed the states that are stable or nearly so in a larger supercell, of 128 atoms whose images lie 15.4 Å apart, and corrected them likewise. That changed their energies by −0.02 eV at +1, +0.01 eV at 0 and 0.00 eV at −1. HSE06 wasn't run in that cell, and its energies at those charges are given the same changes.", "As the Fermi level rises through the gap, the defect's charge goes from +1 to 0. (+1/0) lies 1.12 eV above the valence-band top and 0.02 eV below the conduction-band bottom. No negative state was found to be stable in the gap.", "Counting from the valence-band top, the study from r²SCAN's energies, in the same gap, has (+1/0) at 0.80 eV.", "At a charge of +1, with two unpaired electrons and 92% of the atoms' spin on one Co, it has 10 Si at 2.42 to 2.76 Å. At a charge of 0, with one unpaired electron and 94% of the atoms' spin on one Co, it has 10 Si at 2.37 to 2.74 Å.", "The defect's own relaxation in HSE06 gained 0.02 eV at +1, 0.01 eV at 0 and 0.01 eV at −1.", "At least one of VASP's SCFs in the hybrid diverged. Our script discards such an SCF and tries again, with gentler mixing or else by direct minimisation (ALGO = All), which the inputs here may not show. A retry can fail too, or end in an electronic state that isn't the lowest.", "The remaining notes are on the crystal's structure and ground state.", "At its size, the gap in r²SCAN is typically 20 to 40% too narrow, by our tests, and can be under half the real one."]}, "run_times": {"this_property": ["Our DFT code, r²SCAN single point (2 atoms, 6×6×6 k-mesh): 5 s on 4 vCPUs (Intel Xeon).", "Our DFT code, HSE06 single point with band energies (2 atoms, 7×7×7 k-mesh, bands at 3 k-points): 4 s on 16 vCPUs (Intel Xeon).", "Our DFT code, r²SCAN single point with band energies (2 atoms, 432 k-points, bands at 4 k-points): 5 s on 4 vCPUs (Intel Xeon).", "Our DFT code, r²SCAN DFPT Γ-point phonons, permittivity and Born charges with their ground state (2 atoms, 7×7×7 k-mesh, 12×12×12 k-mesh for the density and further k-points of its own for the field's response): 14 s on 4 vCPUs (Intel Xeon).", "pydefect, finite-size charge corrections, 26 runs: 2 to 3 s each on 4 vCPUs, summing to 55 s.", "Our DFT code, HSE06 single point of the perfect supercell for the step to the valence-band top (54 atoms, 1 k-point): 28 s on 16 vCPUs (Intel Xeon).", "Our DFT code, HSE06 single point with band edges for the step to the valence-band top (2 atoms, 576 k-points): 12 s on 16 vCPUs (Intel Xeon).", "Its runs, timed or not, include those on the perfect crystal, and the semilocal search for the defect's structures."]}}